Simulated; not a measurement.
{"formula": "CdInAsS", "space_group": "R3m", "property": "point defect", "of": {"defect": "F on S's site"}, "method": {"name": "HSE06 supercell at one k-point, with the atoms held where r²SCAN+rVV10 left them after a search in PBEsol, and corrected for its size", "program": "VASP 6.6.1, with our DFT code for the band gap and the permittivities, and pydefect 0.10.1 for the correction"}, "notes": ["Charges from +1 to −1 were calculated, in a supercell of 48 atoms whose images lie 11.2 Å apart. There, at one mean-value k-point, away from Γ, VASP relaxed 13 defect structures with PBEsol, and then, with r²SCAN+rVV10, the best at each charge that the defect held. A relaxation stops, often at its first step in the second functional, once it is predicted to gain under 4 meV more in the first or 8 meV in the second, and that gain is counted. One that runs out of steps may have up to 50 meV left. The size correction (after Kumagai and Oba) uses a static permittivity of 11.4 to 12.4 by axis.", "Only the nearest neighbours are listed, so longer bonds may be left out.", "A shallow level's depth isn't the hybrid's own, since the model takes its mass and permittivity from the study in r²SCAN."], "caution": "The crystal's structure or ground state is in some doubt; see the notes after the results.", "structure": {"cell": {"a": 4.232, "c": 20.628}, "sites": [["Cd", "3a", 0, 0, 0], ["In", "3a", 0, 0, 0.4981], ["As", "3a", 0, 0, 0.8733], ["S", "3a", 0, 0, 0.3753]], "relaxed_in": "r²SCAN+rVV10", "starting_structure": "a calculated one, made by putting other elements into a structure from the Materials Project or the Crystallography Open Database and relaxing it with the learned potential PET-OMat"}, "values": {"host_band_gap_eV": 0.91, "stable_charges": [1, 0], "transition_levels": [{"charges": "+1/0", "above_valence_band_eV": 0.91, "below_conduction_band_eV": 0.0, "kind": "shallow donor"}]}, "ground_state": {"method": "r²SCAN+rVV10", "program": "our DFT code", "energy_above_hull_meV_per_atom": 20, "magnetic_order": "none"}, "notes_on_the_results": {"notes": ["VASP then ran HSE06 on three of the defect's structures and on the perfect cell, with the atoms held. Those are the states that were stable in r²SCAN or might become so, and the hybrid hasn't tested any other charge. The valence-band top is the perfect cell's highest level, moved by r²SCAN's step from its k-point to the true top, and the gap of 0.9 eV is HSE06's by our DFT code.", "As the Fermi level rises through the gap, the defect's charge goes from +1 to 0. (+1/0) is shallow: no deeper state of its electron was found, and a hydrogen-like model with a calculated band mass of 0.089 free-electron masses binds it by under 0.01 eV. No negative state was found to be stable in the gap (though the crossing (+1/−1) lies only 0.20 eV inside the conduction band).", "Counting from the valence-band top, the study from r²SCAN+rVV10's energies, in the same gap, has (+1/−1) at 0.88 eV.", "At a charge of +1, it has 1 In at 2.23 Å and 2 Cd at 2.50 Å, where S had 1 In at 2.53 Å and 3 Cd at 2.59 Å (of which 1 Cd is now 3.76 Å away), and lies 0.6 Å off the site.", "The remaining notes are on the crystal's structure and ground state.", "At its size, the gap in r²SCAN+rVV10 is typically 20 to 40% too narrow, by our tests, and can be under half the real one."], "on_the_method": {"known_error": "Twenty donors' levels were 0.13 eV from measured ones on average, but the eight deeper than 0.1 eV were 0.3 off and the worst 1.2."}}, "run_times": {"this_property": ["Our DFT code, r²SCAN single point, 2 runs (4 atoms): 3 s (108 k-points) and 4 s (392 k-points) on 4 vCPUs.", "Our DFT code, r²SCAN single point with band energies, 4 runs (4 atoms, 242 k-points): from 5 s (bands at 19 k-points) to 9 s (bands at 150 k-points) on 4 vCPUs (Intel Xeon), summing to 28 s.", "Our DFT code, HSE06 single point with band energies (4 atoms, 196 k-points, bands at 1 k-point): 35 s on 16 vCPUs (AMD EPYC).", "Our DFT code, r²SCAN single point with band energies (4 atoms, 196 k-points, bands at 4 k-points): 7 s on 4 vCPUs (AMD EPYC).", "Our DFT code, r²SCAN DFPT Γ-point phonons, permittivity and Born charges with their ground state (4 atoms, 392 k-points, further k-points of its own for the field's response): 40 s on 16 vCPUs (AMD EPYC).", "pydefect, finite-size charge corrections, 13 runs: 2 to 3 s each on 4 vCPUs (AMD EPYC), summing to 29 s.", "Its runs, timed or not, include those on the perfect crystal, and the semilocal search for the defect's structures."]}}